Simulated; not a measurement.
{"formula": "CaMg2VF8", "space_group": "Cmmm", "property": "band gap and magnetic moments under pressure", "method": {"name": "r²SCAN+U (U = 1 eV on V), from cells of slightly less and more volume with the shape and atoms relaxed, at 0 K", "program": "dft", "known_error": "In our tests of r²SCAN on nine mostly stiff crystals without moments, the gap's dE/d ln V was on average 1.0 eV from the measured one and its dE/dP 7 meV per GPa, though a soft crystal's error per GPa can be many times that, and those tests say nothing of a magnet's slopes."}, "notes": ["The remaining notes are on the crystal's structure and ground state.", "In our tests on five chlorides and bromides, the gap in r²SCAN with a U was up to 1.5 eV too narrow. We have tested no fluoride, whose gap may be several eV too narrow.", "r²SCAN+U can choose the wrong magnetic order, or give one to a crystal that really has none."], "caution": "The crystal's structure or ground state is in some doubt; see the notes after the results.", "structure": {"cell": {"a": 6.82, "b": 6.876, "c": 6.368}, "sites": [["Ca", "2a", 0, 0, 0], ["Mg", "4l", 0, 0.5, 0.2561], ["V", "2d", 0, 0, 0.5], ["F", "4i", 0, 0.322, 0], ["F", "4j", 0, 0.3083, 0.5], ["F", "8o", 0.2123, 0, 0.2656]], "relaxed_in": "r²SCAN+U (U = 1 eV on V)", "starting_structure": "a calculated one from the Alexandria database"}, "values": {"gap_slope_with_pressure_meV_per_GPa": 11.9, "gap_slope_with_log_volume_eV": -1.13, "least_direct_gap_slope_with_log_volume_eV": -1.13, "log_moment_slope_with_log_volume": 0.01, "hydrostatic_bulk_modulus_GPa": 95.7}, "ground_state": {"method": "r²SCAN+U", "program": "dft", "energy_above_hull_meV_per_atom": 43, "band_gap_eV": 2.88, "magnetic_order": "ferromagnetic", "kind_of_order_is_decided_in_this_method": false}, "notes_on_the_results": {"notes": ["With 2% less and more volume (steps of 0.02 in ln V), and the shape and atoms relaxed, in the same magnetic order, the pressure changes by +2.00 and −1.83 GPa, which is a bulk modulus of 95.7 GPa. Each 1% of volume changes a by 0.31%, b by 0.38% and c by 0.31%.", "The r²SCAN+U gap changes by +24 meV when squeezed and by −21 meV when stretched, so dE/d ln V is −1.13 eV and dE/dP is 11.9 meV per GPa.", "The gap stays direct, so the least direct gap has nearly the same slope.", "The integral of the spin density's size, which is 0.26 μB per atom, changes by −0.03% when squeezed and by +0.03% when stretched, so d ln m/d ln V is 0.01. The net moment doesn't change.", "The remaining notes are on the crystal's structure and ground state.", "The magnetic order is undecided, since the lowest states are too close to rank with confidence.", "The gap depends on the order: in r²SCAN+U and on the same k-points, another state, with opposed spins and no net moment, has a gap that is 0.12 eV wider."]}, "run_times": {"this_property": ["r²SCAN+U relaxation in a fixed cell, 6 runs (12 atoms, 256 k-points, spin-polarised): from 11 s (1 step) to 18 s (3 steps) on 16 vCPUs (AMD EPYC), summing to 87 s.", "r²SCAN+U single point with band energies, 3 runs (12 atoms, 256 k-points, spin-polarised): from 11 s (bands at 45 k-points) to 14 s (bands at 42 k-points) on 16 vCPUs (AMD EPYC), summing to 36 s.", "Together these used 33 vCPU-minutes."]}}